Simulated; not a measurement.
{"formula": "LiCaSb", "space_group": "Pnma", "property": "spin–orbit splittings at the band edges", "method": {"name": "r²SCAN with spin–orbit coupling", "program": "dft", "known_error": "In our tests on 11 semiconductors with no atom heavier than tellurium, r²SCAN's split-off energies were typically 5% under the measured ones (in Carrier and Wei, arXiv:cond-mat/0403409), while its gaps are usually too narrow, and its spin splittings have had only one test against measurement (Sakano et al., arXiv:1205.3005)."}, "notes": ["The bands, and so the gap, were made self-consistent with spin–orbit coupling, with no atom moved.", "The crystal has an inversion, which with time reversal keeps every level twofold, so no band's spins are split.", "The remaining notes are on the crystal's structure and ground state.", "With spin–orbit coupling a gap in r²SCAN is usually too narrow, so it needn't be nearer the real one than the gap without."], "caution": "The crystal's structure or ground state is in some doubt; see the notes after the results.", "values": {"r²SCAN_gap_without_the_coupling_eV": 1.01, "r²SCAN_gap_with_the_coupling_eV": 0.87, "valence_top_at": "Γ", "conduction_bottom_at": "Γ", "valence_split_off_energy_eV": 0.62, "valence_spin_splitting_meV": 0, "valence_spin_splitting_coefficient_α_eV_Å": 0, "conduction_spin_splitting_meV": 0, "conduction_spin_splitting_coefficient_α_eV_Å": 0}, "structure": {"cell": {"a": 7.657, "b": 4.626, "c": 8.321}, "sites": [["Li", "4c", 0.1507, 0.25, 0.0721], ["Ca", "4c", 0.0106, 0.25, 0.7023], ["Sb", "4c", 0.2685, 0.25, 0.4002]], "relaxed_in": "r²SCAN", "starting_structure": "a calculated one from the Materials Project"}, "ground_state": {"method": "r²SCAN", "program": "dft", "energy_above_hull_meV_per_atom": 0, "magnetic_order": "none"}, "notes_on_the_results": {"notes": ["Without the coupling, the valence edge at Γ has three levels within 198 meV. With it, the second pair of levels there lies 143 meV lower than the first, and the third 711 meV lower. That fits one threefold level which the crystal field has split, with a split-off energy of 622 meV, though the levels' orbitals weren't examined.", "Without the coupling, the conduction edge isn't a threefold level that lies clear of the other bands, so it gets no split-off energy.", "The remaining notes are on the crystal's structure and ground state.", "Without spin–orbit coupling, a narrow gap in r²SCAN of a compound of Sb, Te, Hg or Tl can be too wide as well as too narrow."]}, "run_times": {"this_property": ["r²SCAN+SOC single point with band energies (12 atoms, 45 k-points, with a search for the band edges over many further k-points): 13 s on 16 vCPUs (AMD EPYC)."]}}